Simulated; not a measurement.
{"title": "The residual resistivity of amorphous Ni72Al18O10", "composition, at.%": {"Ni": 72.1, "Al": 17.9, "O": 10.0}, "series": ["The residual resistivity of amorphous Ni–Al–O with Ni:Al about 4:1", "The residual resistivity of amorphous Ni–Al–O with about 10 at.% O"], "method": "The Kubo–Greenwood formula, summed by our own script on the levels and velocities of plane-wave PAW DFT in VASP 6.6.1, in PBEsol, r²SCAN and LDA, all on structures that PBEsol relaxed at 520 eV on 2×2×2 k-points. Each method has one self-consistent run on each cell, on 8 other inequivalent k-points, at 400 eV, with a Gaussian smearing of 0.1 eV and the PBE PAW datasets O, Al and Ni. The moments are collinear and began parallel, but were free to turn over, and no other magnetic order was tried. Each spin's resistivity is fitted alone, and the two are combined in parallel, as if no spin flipped. PBEsol comes first, since r²SCAN tends to overestimate metals' moments. Since weak moments are easily lost, each run's charge first settled without spin, and moments of 0.4 μB on each Ni then had 20 steps of plain mixing, before Pulay's. The atoms' relaxation lacked that care, and may have had smaller moments or none. A periodic cell conducts perfectly by itself, so each one's conductivity, as a mean over directions, was summed with an added scattering rate η of 0.1 to 0.5 eV (a Lorentzian's half width), and fitted to 1/(ρ + aη) + cη. The result is the cells' mean ρ, and the extrapolation is our own. The atoms are at rest, so it leaves out phonons, as well as grain boundaries, surfaces, spin–orbit coupling and localisation beyond the cell.", "structures found by": "Three glasses of 140 atoms in a cube were quenched on the learned potential PET-MAD-XS, which has no spin, with every mass set to 40 u. Each random packing was held at 3200 K for 4 ps, cooled to 960 K at a fixed volume, in 20 ps, and then further at zero pressure. The learned potential PET-MAD relaxed its atoms, and PBEsol then relaxed those and its volume. That is a far faster quench than any real one, and a deposited film may be less dense, differently ordered, partly crystalline or of several phases.", "our tests": "We haven't tested the size of the glass's cell, or the speed of its quench.", "lab check": "This method missed its lab check on glasses. r²SCAN (or PBEsol, for one with moments) was off by a factor of 1.5 on average, where our limit for passing is 1.35, against the measured resistivities of 14 amorphous alloys of transition metals with Si, Al or N. It was too low for 12 of them, and sevenfold too low for the richest in Si. It also put two of Ti with Si in the wrong order, among three pairs that differ only in composition. All were of two elements, only one had N, and none had Cu, Ru, Rh, Ir, B, C, O or two transition metals.", "doubts": ["Its moments began parallel, and its electrons' spins never flip. Unaligned moments or spin–orbit coupling could raise the value. r²SCAN tends to overestimate metals' moments.", "Some of these results are doubtful; see the notes after them."], "results": {"PBEsol": {"the residual resistivity, in µΩ·cm": 105, "the same from each cell alone, µΩ·cm": [104, 99.0, 113], "the same from η of 0.2 to 0.6 eV, µΩ·cm": 108, "the same for each spin alone, along the starting moments and against them, as a mean over the cells with spin, µΩ·cm": [210, 220], "states at the Fermi level, per eV and atom": 1.2, "mean and largest size of an atom's moment, μB": [0.22, 0.62], "each cell's net moment and the sum of its atoms' moments' sizes, μB": [[28.8, 29.2], [32.9, 33.2], [29.8, 30.1]]}, "r²SCAN": {"the residual resistivity, in µΩ·cm": 95.4, "the same from each cell alone, µΩ·cm": [84.1, 88.0, 114], "the same from η of 0.2 to 0.6 eV, µΩ·cm": 97.1, "the same for each spin alone, along the starting moments and against them, as a mean over the cells with spin, µΩ·cm": [150, 260], "states at the Fermi level, per eV and atom": 0.86, "mean and largest size of an atom's moment, μB": [0.36, 0.96], "each cell's net moment and the sum of its atoms' moments' sizes, μB": [[49.5, 50.1], [50.8, 51.4], [49.5, 50.0]]}, "LDA": {"the residual resistivity, in µΩ·cm": 110, "the same from each cell alone, µΩ·cm": [108, 104, 117], "the same from η of 0.2 to 0.6 eV, µΩ·cm": 112, "the same for each spin alone, along the starting moments and against them, as a mean over the cells with spin, µΩ·cm": [230, 210], "states at the Fermi level, per eV and atom": 1.3, "mean and largest size of an atom's moment, μB": [0.17, 0.52], "each cell's net moment and the sum of its atoms' moments' sizes, μB": [[21.8, 21.9], [26.8, 27.0], [22.7, 22.8]]}}, "the methods' range, as % of their mean": 14, "the relaxed cells, in PBEsol": {"density, g/cm³": 7.4, "shortest and typical distance from an atom of the first element to the nearest of the second, Å": {"O–O": [2.38, 2.58], "O–Al": [1.76, 1.81], "O–Ni": [1.84, 2.01], "Al–Al": [2.64, 2.97], "Al–Ni": [2.27, 2.37], "Ni–Ni": [2.21, 2.33]}}, "the first cell": {"vectors, Å": [[11.535, 0.0, 0.0], [0.0, 11.535, 0.0], [0.0, 0.0, 11.535]], "atoms, Å": [["O", 0.67, 3.49, 0.64], ["O", 6.32, 1.01, 1.07], ["O", 3.89, 0.04, 1.6], ["O", 2.26, 10.24, 10.09], ["O", 9.33, 10.39, 0.57], ["O", 1.81, 1.05, 0.02], ["O", 11.22, 11.48, 10.55], ["O", 2.93, 2.31, 1.78], ["O", 10.82, 10.59, 2.8], ["O", 0.75, 9.8, 0.71], ["O", 1.42, 0.62, 2.74], ["O", 4.12, 2.78, 10.93], ["O", 10.92, 1.21, 1.32], ["O", 4.48, 0.18, 10.79], ["Al", 1.02, 0.38, 7.28], ["Al", 3.17, 0.85, 3.03], ["Al", 1.08, 1.91, 1.46], ["Al", 7.64, 5.94, 9.46], ["Al", 3.4, 7.41, 2.4], ["Al", 9.41, 1.81, 2.12], ["Al", 4.78, 11.51, 9.06], ["Al", 5.93, 10.97, 4.17], ["Al", 10.95, 8.32, 9.24], ["Al", 10.99, 11.01, 0.91], ["Al", 11.43, 3.79, 10.52], ["Al", 3.53, 1.35, 0.29], ["Al", 0.41, 11.43, 4.0], ["Al", 5.35, 11.02, 0.68], ["Al", 9.29, 10.18, 3.65], ["Al", 10.9, 6.3, 6.96], ["Al", 6.21, 7.01, 4.98], ["Al", 1.41, 0.3, 10.01], ["Al", 10.02, 1.08, 9.87], ["Al", 4.38, 4.56, 11.15], ["Al", 8.48, 2.74, 6.82], ["Al", 8.8, 8.67, 1.04], ["Al", 3.67, 3.89, 7.79], ["Al", 2.26, 9.11, 11.47], ["Al", 0.55, 4.8, 5.04], ["Ni", 1.55, 9.68, 8.38], ["Ni", 10.64, 6.76, 4.65], ["Ni", 8.75, 4.97, 7.6], ["Ni", 10.91, 10.72, 8.59], ["Ni", 0.59, 2.39, 8.72], ["Ni", 4.76, 1.45, 4.56], ["Ni", 5.22, 6.24, 1.07], ["Ni", 11.52, 8.92, 4.35], ["Ni", 8.73, 0.3, 7.98], ["Ni", 10.88, 6.01, 0.15], ["Ni", 4.65, 1.54, 6.9], ["Ni", 10.8, 7.17, 2.25], ["Ni", 6.83, 9.67, 11.05], ["Ni", 6.76, 4.91, 11.36], ["Ni", 0.15, 1.79, 5.45], ["Ni", 3.7, 10.73, 4.8], ["Ni", 5.11, 9.1, 8.2], ["Ni", 7.31, 4.7, 5.71], ["Ni", 2.8, 1.49, 8.24], ["Ni", 1.35, 6.74, 1.17], ["Ni", 9.4, 8.79, 5.56], ["Ni", 3.16, 5.76, 9.34], ["Ni", 5.85, 3.59, 4.37], ["Ni", 1.62, 3.18, 6.68], ["Ni", 3.67, 3.29, 5.48], ["Ni", 1.38, 7.16, 8.04], ["Ni", 5.25, 7.13, 9.94], ["Ni", 7.61, 0.8, 10.11], ["Ni", 1.88, 4.94, 11.32], ["Ni", 10.39, 3.96, 1.29], ["Ni", 9.09, 9.6, 7.76], ["Ni", 9.65, 4.59, 5.35], ["Ni", 8.08, 3.85, 1.64], ["Ni", 2.55, 1.13, 5.61], ["Ni", 9.02, 7.33, 7.94], ["Ni", 9.46, 1.3, 5.01], ["Ni", 5.01, 8.76, 3.51], ["Ni", 6.91, 9.79, 2.18], ["Ni", 6.98, 7.38, 11.52], ["Ni", 7.42, 5.4, 3.43], ["Ni", 3.36, 9.83, 2.23], ["Ni", 6.97, 10.51, 8.69], ["Ni", 8.11, 10.9, 5.79], ["Ni", 8.48, 6.69, 5.68], ["Ni", 1.45, 10.17, 5.82], ["Ni", 6.5, 2.58, 0.06], ["Ni", 2.79, 5.07, 4.17], ["Ni", 2.56, 3.27, 9.77], ["Ni", 0.77, 4.72, 2.54], ["Ni", 3.19, 8.18, 9.28], ["Ni", 1.17, 6.93, 10.3], ["Ni", 8.8, 2.53, 11.29], ["Ni", 1.21, 7.39, 5.71], ["Ni", 10.94, 3.87, 7.16], ["Ni", 5.03, 2.53, 9.22], ["Ni", 5.82, 11.02, 6.64], ["Ni", 2.48, 5.54, 6.55], ["Ni", 8.82, 7.63, 3.37], ["Ni", 5.8, 4.17, 1.91], ["Ni", 4.96, 5.72, 3.44], ["Ni", 1.67, 2.94, 4.12], ["Ni", 3.34, 6.97, 11.42], ["Ni", 8.22, 3.1, 3.98], ["Ni", 11.32, 8.82, 6.96], ["Ni", 2.93, 8.54, 6.81], ["Ni", 7.15, 8.73, 6.81], ["Ni", 4.93, 5.21, 5.99], ["Ni", 1.29, 6.8, 3.52], ["Ni", 1.15, 4.78, 8.56], ["Ni", 5.0, 8.97, 5.83], ["Ni", 6.67, 7.43, 2.42], ["Ni", 6.28, 1.98, 2.7], ["Ni", 10.46, 1.52, 7.38], ["Ni", 8.96, 9.98, 10.1], ["Ni", 3.71, 7.06, 5.06], ["Ni", 3.16, 5.16, 1.79], ["Ni", 10.75, 3.11, 3.74], ["Ni", 9.09, 4.77, 10.89], ["Ni", 5.06, 8.58, 0.85], ["Ni", 9.7, 3.24, 9.06], ["Ni", 7.24, 8.27, 9.2], ["Ni", 6.07, 3.43, 7.17], ["Ni", 6.69, 6.44, 7.36], ["Ni", 5.49, 4.99, 8.93], ["Ni", 10.57, 10.94, 6.06], ["Ni", 8.62, 6.21, 1.28], ["Ni", 9.2, 7.38, 10.56], ["Ni", 10.56, 5.77, 9.24], ["Ni", 6.92, 1.53, 5.48], ["Ni", 1.17, 8.81, 2.28], ["Ni", 3.94, 3.26, 3.06], ["Ni", 7.89, 0.5, 3.46], ["Ni", 9.74, 5.19, 3.11], ["Ni", 11.23, 8.27, 0.15], ["Ni", 6.7, 1.32, 8.0], ["Ni", 2.5, 8.84, 4.22], ["Ni", 7.34, 3.38, 9.38], ["Ni", 7.25, 9.04, 4.45], ["Ni", 4.36, 6.86, 7.59], ["Ni", 7.91, 0.08, 0.89], ["Ni", 3.43, 10.86, 7.18]]}, "notes_on_the_results": {"doubts": ["Its elements have begun to part, on the scale of the whole cell, so the value may depend on the cell's size."]}, "run_times": ["melting and quenching, on the learned potential PET-MAD-XS, 3 runs (140 atoms): 1,714 to 1,755 s each on 4 vCPUs (AMD EPYC).", "relaxations with the learned potential PET-MAD, and not DFT, 3 runs (140 atoms): 34 to 47 s each on 4 vCPUs (AMD EPYC).", "PBEsol test for moments, in VASP, 3 runs (140 atoms): 1,002 to 1,378 s each on 32 vCPUs (AMD EPYC, Intel Xeon).", "PBEsol relaxation, in VASP, 6 runs (140 atoms): 801 to 9,319 s each on 32 vCPUs (AMD EPYC, Intel Xeon).", "r²SCAN single point with optical matrix elements, in VASP, 3 runs (140 atoms): 3,419 to 7,631 s each on 32 vCPUs (AMD EPYC, Intel Xeon).", "PBEsol single point with optical matrix elements, in VASP, 3 runs (140 atoms): 2,800 to 4,433 s each on 32 vCPUs (AMD EPYC).", "LDA single point with optical matrix elements, in VASP, 3 runs (140 atoms): 1,859 to 2,878 s each on 32 vCPUs (AMD EPYC, Intel Xeon)."]}